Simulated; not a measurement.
{"formula": "C6H4CuN4O2", "space_group": "P2_1/c", "property": "relaxed structure and formation energy", "method": {"name": "r²SCAN+rVV10", "program": "dft", "known_error": "On molecular and organic crystals with hydrogen in our tests, none with a Hubbard U, it put 14 formation energies 0.1 eV per atom below their measured enthalpies, and made volumes 5% too small, on average. Its competing phases and elements may have used any of our builds. Put on one zero, their energies agreed within 0.13 meV per atom in nine of ten, but about one magnetic run in fifty ended in another state."}, "notes": ["The hull is built from a list of measured and predicted phases of these elements, in the same method. Most of those were relaxed by a learned potential and then loosely by DFT, which in a few left the potential's cell as it was.", "In our tests the cohesive energies of 22 transition metals missed by 0.4 eV per atom on average, and a compound carries its elements' errors in proportion.", "The formation energy leaves out zero-point energy, which matters with so much hydrogen.", "An organic compound can lie far above the hull and still keep, since its bonds change only over high barriers.", "The groups are judged by their atoms' distances, and leave out bonds to metals.", "A label such as C1 counts that element's sites, in the structure's order.", "The formation energy is relative to fcc Cu, graphite, O₂ molecules, N₂ molecules and H₂ molecules.", "Our list of phases has no other structure of this formula, so none was compared.", "r²SCAN makes azides too stable beside N₂. In our tests without dispersion, 11 metal azides all came out below their measured formation enthalpies (Gray and Waddington, 1956, Proc. R. Soc. Lond. A 235, 106), by 0.5 to 1.1 eV for each N₃ group. So an azide can seem stable though the real one would release energy by giving off N₂.", "r²SCAN binds monovalent Cu in oxides too weakly against divalent Cu and the metal, by about 0.1 eV for each Cu atom in our test against measurement. So it makes Cu₂O unstable against CuO and Cu, though the real one is stable.", "Without a U, the gap in r²SCAN+rVV10 of a compound with moments on an open d shell can be several times too narrow.", "r²SCAN+rVV10 can choose the wrong magnetic order, or give one to a crystal that really has none."], "caution": "Some of these results are doubtful; see the notes after them.", "structure": {"cell": {"a": 4.813, "b": 13.8, "c": 11.606, "beta": 114.17}, "sites": [["Cu", "4e", 0.0845, 0.091, 0.4426], ["C", "4e", 0.0078, 0.6581, 0.471], ["C", "4e", 0.1774, 0.0842, 0.1008], ["C", "4e", 0.1903, 0.0675, 0.2203], ["C", "4e", 0.1549, 0.6903, 0.3012], ["C", "4e", 0.1798, 0.7115, 0.4221], ["C", "4e", 0.3845, 0.7092, 0.9986], ["O", "4e", 0.3327, 0.6723, 0.0857], ["O", "4e", 0.4002, 0.1852, 0.5329], ["N", "4e", 0.0296, 0.1204, 0.2686], ["N", "4e", 0.1043, 0.041, 0.6073], ["N", "4e", 0.2089, 0.0791, 0.7095], ["N", "4e", 0.3075, 0.114, 0.8079], ["H", "4e", 0.0223, 0.6738, 0.5646], ["H", "4e", 0.3111, 0.04, 0.0655], ["H", "4e", 0.3338, 0.0117, 0.2814], ["H", "4e", 0.2845, 0.7295, 0.259]], "relaxed_in": "r²SCAN+rVV10", "before_relaxation": {"source": "a measured one from the Crystallography Open Database", "space_group": "P2_1/c", "cell": {"a": 4.872, "b": 14.347, "c": 11.655, "beta": 114.71}, "sites": [["Cu", "4e", 0.0709, 0.0916, 0.4437], ["C", "4e", 0.0397, 0.6632, 0.4717], ["C", "4e", 0.144, 0.0915, 0.0979], ["C", "4e", 0.1624, 0.0743, 0.2171], ["C", "4e", 0.1773, 0.6918, 0.301], ["C", "4e", 0.205, 0.714, 0.4212], ["C", "4e", 0.4047, 0.7067, 0.9948], ["O", "4e", 0.3437, 0.6674, 0.0763], ["O", "4e", 0.3768, 0.1863, 0.5323], ["N", "4e", 0.0076, 0.1236, 0.2682], ["N", "4e", 0.1226, 0.0356, 0.6087], ["N", "4e", 0.2076, 0.0747, 0.7092], ["N", "4e", 0.2883, 0.1098, 0.8045], ["H", "4e", 0.0523, 0.6773, 0.5516], ["H", "4e", 0.2529, 0.0557, 0.0649], ["H", "4e", 0.2874, 0.0264, 0.2642], ["H", "4e", 0.2899, 0.725, 0.2672]]}}, "values": {"formation_energy_eV_per_atom": -0.097, "energy_above_hull_meV_per_atom": 313, "cohesive_energy_eV_per_atom": 5.07, "band_gap_eV": 1.3, "gap_is_direct": false, "least_direct_gap_eV": 1.32, "density_g_per_cm3": 2.15, "volume_Å3_per_atom": 10.34, "magnetic_order": "antiferromagnetic", "kind_of_order_is_decided_in_this_method": false, "net_moment_μB_per_formula_unit": 0.0, "covalent_groups_of_non_metals_per_formula_unit": {"C6H4NO2": 1, "N3": 1}, "dimensions_of_bonding": 3, "is_polar": false, "nearest_neighbours_Å": {"C–H": 1.08, "N–N": 1.15, "C–O": 1.24, "C–N": 1.34, "C–C": 1.38, "Cu–O": 1.95}, "neighbours": {"Cu": "2 O at 1.95 and 2.20 Å and 3 N (1 at 1.97, 1 at 2.00 and 1 at 2.01 Å) [CuO₂N₃ square pyramid]", "C1 and C2": "1 H at 1.08 Å and 2 C at 1.38 to 1.39 Å (C–C–C 119°)", "C3 and C4": "1 H at 1.08 Å, 1 N at 1.34 Å and 1 C at 1.38 to 1.39 Å (N–C–C 122°)", "C5": "3 C (2 at 1.39 and 1 at 1.50 Å)", "C6": "2 O at 1.24 and 1.28 Å (126° apart) and 1 C at 1.50 Å", "O1": "1 C at 1.24 Å and 1 Cu at 2.20 Å (C–O–Cu 124°)", "O2": "1 C at 1.28 Å and 1 Cu at 1.95 Å (C–O–Cu 124°)", "N1": "2 C at 1.34 Å (119° apart) and 1 Cu at 1.97 Å", "N2": "1 N at 1.20 Å and 2 Cu at 2.00 and 2.01 Å", "N3": "2 N at 1.15 and 1.20 Å (179° apart)", "N4": "1 N at 1.15 Å", "H1, H2, H3 and H4": "1 C at 1.08 Å"}, "shortest_distances_of_other_pairs_Å": {"Cu–Cu": 3.1}, "lowest_mixture_of_other_formulas": [{"formula": "C", "share_of_atoms": 0.309}, {"formula": "NH4HCO3", "space_group": "Pccn", "share_of_atoms": 0.294, "formation_energy_eV_per_atom": -0.965, "structure_is_from": "the Materials Project"}, {"formula": "N2", "space_group": "P4_2/mnm", "share_of_atoms": 0.176, "formation_energy_eV_per_atom": -0.047, "structure_is_from": "the Materials Project"}, {"formula": "NH4CH2O2N", "space_group": "Ibam", "share_of_atoms": 0.162, "formation_energy_eV_per_atom": -0.731, "structure_is_from": "the Materials Project"}, {"formula": "Cu", "share_of_atoms": 0.059}], "energy_above_that_mixture_meV_per_atom": 313}, "measured": ["Measured at an unlisted temperature: a = 4.872 Å, b = 14.347 Å, c = 11.655 Å and β = 114.71° (Liu et al., Inorganic chemistry, 2007; COD 4339777). The relaxed volume is 5.0% smaller. In the measured cell, the relaxed fractional coordinates put every atom but H within 0.19 Å of its measured place, and every H within 0.36 Å. A measured place of H is often rough, above all where it was found with X-rays, which hardly see H and put it too near the atom that it is bonded to.", "Measured: volume 10.88 Å³/atom (293 K, diffraction)."], "notes_on_the_results": {"notes": ["DFT reaches this structure both by itself and after a learned potential has taken the relaxation's first steps. No distortion of lower symmetry was looked for, except any that an order of spins or orbitals brings, so the crystal may be unstable against one.", "Through its 2 O and 3 N, Cu shares an edge with 1 Cu. That count leaves out C.", "The magnetic order is undecided, since the lowest states are too close to rank with confidence.", "The gap depends on the order: in r²SCAN+rVV10 and on the same k-points, another state, with a net moment of 1.0 μB per formula unit, has a gap that is 0.06 eV narrower.", "The band gap is indirect, from the zone-boundary point k = (0, 0.5, 0) to the zone-boundary point k = (0.5, 0.5, 0). The least direct gap lies at the zone-boundary point k = (0.5, 0.5, 0). Here k is in the reciprocal axes of the conventional cell."]}, "run_times": {"relaxation_and_ground_state": ["The learned potential PET-MAD, first guess at the structure, which DFT may not use (68 atoms): 21 s on 4 vCPUs (Intel Xeon).", "r²SCAN+rVV10 single point, 20 runs: from 8 s (68 atoms, 8 k-points, light settings) to 66 s (68 atoms, 56 k-points, spin-polarised) on 16 vCPUs, summing to 7.1 min.", "r²SCAN+rVV10 relaxation, 4 runs (68 atoms, spin-polarised): from 37 s (8 k-points, 10 steps) to 75 s (20 k-points, 12 steps) on 16 vCPUs (AMD EPYC), summing to 3.8 min.", "r²SCAN+rVV10 single point with band energies, 2 runs (68 atoms, 56 k-points, spin-polarised): 87 s (bands at 57 k-points) and 1.8 min (bands at 46 k-points) on 16 vCPUs (AMD EPYC).", "Together these used 3.8 vCPU-hours."]}}